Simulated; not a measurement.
{"formula": "Zr3Pd4Bi4", "space_group": "I-42m", "property": "Pockels effect", "method": {"name": "r²SCAN perturbation theory for χ⁽²⁾, the Raman tensors, the Born charges and the vibrations at Γ, in a clamped cell at 0 K and at low optical frequency", "program": "The DFT code, with our own scripts for combining those by Veithen, Gonze and Ghosez's formula", "known_error": "In our tests on three crystals whose gaps in r²SCAN are under 1.5 eV, CdSe's r was 0.9 times the measured one, GaAs's 1.4 times, and CuCl's had the wrong sign."}, "notes": ["r is in Voigt's notation, with x, y and z along a, b and c. Symmetry gives the entries that aren't listed, and all change sign in the inverted crystal.", "Each largest value is over all polarisations of the light and directions of the field. The field's sense, which isn't given, is the one that makes r positive, and its parts' signs follow that.", "A field E changes the refractive index n by −n³rE/2.", "If spin–orbit coupling, which this response leaves out, makes the real gap narrower than r²SCAN's is without it, the electrons' response is probably larger, and if it closes or inverts the gap these values don't hold.", "The tests that give the known error had no compound of Bi.", "The remaining notes are on the crystal's structure and ground state.", "Without spin–orbit coupling, the gap in r²SCAN of a compound of Pb, Bi or Po can be far wider than the real one, as it is in PbTe and Bi₂Te₃."], "structure": {"cell": {"a": 6.483, "c": 12.716}, "sites": [["Zr", "2a", 0, 0, 0], ["Zr", "4d", 0, 0.5, 0.25], ["Pd", "8i", 0.234, 0.234, 0.1298], ["Bi", "4c", 0, 0.5, 0], ["Bi", "4e", 0, 0, 0.2675]], "relaxed_in": "r²SCAN", "starting_structure": "a calculated one from the Open Quantum Materials Database"}, "values": {"largest_r_pm_per_V": 4.17, "largest_n3r_pm_per_V": 392, "largest_n3r_over_the_permittivity_along_the_field_pm_per_V": 16.5, "of_the_largest_r": {"light_polarised": "at θ = 53° from z and φ = 45° from x", "field": "at θ = 58° from z and φ = 45° from x", "electrons_part_pm_per_V": 4.75, "ions_part_pm_per_V": -0.59, "clamped_permittivity_along_the_field": 23.9, "vibrations_that_give_most": [{"frequency_cm-1": 184, "part_pm_per_V": -0.19, "kinetic_energy": "56% on Zr and 37% on Pd"}, {"frequency_cm-1": 187, "part_pm_per_V": -0.18, "kinetic_energy": "58% on Zr and 39% on Pd"}, {"frequency_cm-1": 194, "part_pm_per_V": -0.12, "kinetic_energy": "57% on Zr and 33% on Pd"}]}, "r_pm_per_V": {"r41": 3.67, "r63": 3.46}, "electrons_parts_pm_per_V": {"r41": 4.16, "r63": 4.02}, "ions_parts_pm_per_V": {"r41": -0.49, "r63": -0.55}, "refractive_indices_for_light_polarised": {"across c": 4.579, "along c": 4.498}}, "ground_state": {"method": "r²SCAN", "program": "dft", "energy_above_hull_meV_per_atom": 0, "magnetic_order": "none"}, "notes_on_the_results": {"notes": ["The electrons' response keeps r²SCAN's own gap, which is about 0.5 eV on its k-mesh, though a mesh can miss the band edges. The cell is clamped, as above its acoustic resonances, so the part that a piezoelectric strain adds is left out.", "The product n³r is largest for about the same light and field as r.", "The ratio of n³r to the clamped permittivity along the field is largest for about the same light and field as r."]}, "run_times": {"this_property": ["r²SCAN DFPT Raman tensors and χ⁽²⁾ with their ground state (11 atoms, 4×4×4 k-mesh, 9×9×9 k-mesh for the density and further k-points of its own for the field's response): 7.0 min on 16 vCPUs (AMD EPYC).", "r²SCAN DFPT Γ-point phonons, permittivity and Born charges with their ground state (11 atoms, 5×5×5 k-mesh, further k-points of its own for the field's response): 1.9 min on 16 vCPUs (AMD EPYC).", "Together these used 2.4 vCPU-hours."]}}